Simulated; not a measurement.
{"formula": "RbIn2TiI6", "space_group": "P1", "property": "effective masses", "method": {"name": "r²SCAN+U+rVV10 without spin–orbit coupling or phonons, as the bare bands' conductivity masses, averaged over each edge's carriers at 300 K", "program": "The DFT code and BoltzTraP2 26.3.1"}, "notes": ["A carrier's mass is the harmonic mean over directions.", "The distance to the next band is the least at one k-point, among the states within 0.1 eV of the edge.", "A density-of-states mass is that of one band with both spins which would hold as many carriers.", "Spin–orbit coupling on its heavy atoms can change the masses markedly.", "The moments are held in their order, which a real crystal may have lost at 300 K. Another order, even of nearly the same energy, can halve or double a heavy mass.", "These masses can depend strongly on the U, and with the same U two codes differed by a quarter in one of our tests. Real carriers in such a crystal may hop as small polarons, which are left out.", "Coordinates of k are in the reciprocal axes of the conventional cell.", "The remaining notes are on the crystal's structure and ground state.", "In our tests on five chlorides and bromides, the gap in r²SCAN with a U was up to 1.5 eV too narrow.", "With spin–orbit coupling a gap in r²SCAN+U+rVV10 is usually too narrow, so it needn't be nearer the real one than the gap without.", "r²SCAN+U+rVV10 can choose the wrong magnetic order, or give one to a crystal that really has none.", "A U can give moments to a compound with one d electron that really has none, as it does the metal SrVO₃, and VO₂, whose ions really pair.", "With a U, an order of the d orbitals can distort a crystal far more than it really does."], "caution": "Some of these results are doubtful; see the notes after them.", "structure": {"cell": {"a": 7.585, "b": 8.292, "c": 8.491, "alpha": 94.67, "beta": 112.37, "gamma": 116.26}, "sites": [["Rb", "1a", 0, 0, 0], ["In", "1a", 0.3821, 0.5749, 0.1699], ["In", "1a", 0.3825, 0.1393, 0.7086], ["Ti", "1a", 0.0049, 0.5372, 0.507], ["I", "1a", 0.1766, 0.3282, 0.4102], ["I", "1a", 0.1997, 0.803, 0.3386], ["I", "1a", 0.4102, 0.7797, 0.8322], ["I", "1a", 0.6068, 0.2976, 0.1865], ["I", "1a", 0.8263, 0.7576, 0.5609], ["I", "1a", 0.8691, 0.3032, 0.7151]], "relaxed_in": "r²SCAN+U+rVV10 (U = 1.4 eV on Ti)", "starting_structure": "a calculated one from the Alexandria database"}, "values": {"electron_mass_mₑ": 8.4, "electron_masses_by_direction_mₑ": {"at 16° from a": 5.8, "at 11° from [01−1]": 7.9, "at 13° from [111]": 17}, "electron_density_of_states_mass_mₑ": 5.0, "effective_density_of_conduction_states_at_300_K_per_cm3": 2.8e+20, "conduction_bottom_at": "Γ", "distance_to_the_next_conduction_band_of_its_spin_eV": 0.04, "distance_to_the_conduction_bottom_of_the_other_spin_eV": 0.76, "hole_mass_mₑ": 1.3, "hole_masses_by_direction_mₑ": {"at 17° from [01−1]": 0.68, "at 15° from a": 1.6, "at 17° from [111]": 4.6}, "hole_density_of_states_mass_mₑ": 2.1, "effective_density_of_valence_states_at_300_K_per_cm3": 7.6e+19, "valence_top_at": "near k = (0.02, 0.31, −0.58)", "distance_to_the_next_valence_band_of_its_spin_eV": 0.19, "distance_to_the_valence_top_of_the_other_spin_eV": 0.01}, "ground_state": {"method": "r²SCAN+U+rVV10", "program": "dft", "energy_above_hull_meV_per_atom": 87, "magnetic_order": "ferromagnetic", "kind_of_order_is_decided_in_this_method": false}, "notes_on_the_results": {"notes": ["HSE06 puts the valence top at Γ, so the holes' masses may differ from these.", "The remaining notes are on the crystal's structure and ground state.", "The crystal's relaxation moved far from the starting structure.", "The crystal's relaxation began in space group R3 with 10 atoms in the primitive cell, and didn't keep that symmetry.", "The magnetic order is undecided, since the lowest states are too close to rank with confidence. The spins lie 7.6 Å or more apart and hardly couple, so they would be paramagnetic at all but the lowest temperatures.", "The gap depends on the order: in r²SCAN+U+rVV10 and on the same k-points, another state, with opposed spins and no net moment, has a gap that is 0.09 eV wider."], "on_the_method": {"known_error": "We have no test on magnets or on bands as narrow as its electrons', whose masses depend strongly on the functional and the U, and whose real carriers often hop as small polarons."}}, "run_times": {"this_property": ["r²SCAN+U+rVV10 single point with band energies, 6 runs (10 atoms, 108 k-points, spin-polarised): from 36 s (bands at 1 k-point) to 3.8 min (bands at 285 k-points) on 16 vCPUs (Intel Xeon), summing to 12 min.", "BoltzTraP2, band interpolation and Boltzmann transport (10 atoms, 6 bands, 580 irreducible k-points): 7 s on 4 vCPUs (AMD EPYC).", "Together these used 3.1 vCPU-hours."]}}